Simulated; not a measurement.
{"material": "amorphous Si₇₄H₁₉O₇ at 2.153 g/cm³", "family": "covalent amorphous films", "design": {"base": "Si", "second": "H", "second_percent": 19, "third": "O", "third_percent": 7, "fourth": null, "fourth_percent": 0, "packing": 95}, "nominal_atomic_percent": {"H": 19.0, "O": 7.0, "Si": 74.0}, "method": "One cell of this glass, which learned potentials quenched from the melt and DFT then relaxed. One cell's values scatter about the glass's. Springs hindered gas molecules from forming while it was hot, and O from bonding to C or H. The density is an input. So fast a quench leaves far more dangling bonds than a real film has, and the composition may really crystallise or unmix. VASP then calculated the cells in r²SCAN+rVV10 at one k-point, without spin. A cell counts as relaxed if no force is over 0.15 eV/Å. A learned potential proposes how the ions follow a strain or a field, and directions in which it slides are pinned. That can leave one cell's modulus a fifth too high. The moduli are Voigt's averages, an upper bound. Neighbours are counted within 0.4 Å of the sum of their covalent radii but not across four-membered rings, and their means are over the atoms other than hydrogen. The mean bond length averages each kind of bond's median, and leaves out bonds to hydrogen. The formation energy is from the elements' crystals and molecules, whose runs had their own cutoff and k-meshes, with no correction. The electrons' responses are plain r²SCAN's. The spectrum is of independent electrons on a finer mesh, with the empty bands raised by HSE06's shift. The index is at 633 nm, from ε∞ in a finite field, with that spectrum's dispersion. A defect's absorption can pull a cell's index below √ε∞.", "check_against_measurements": {"summary": "Against measurements on deposited films, at their measured densities, this method's mean error, and its root-mean-square error in a change, were: Young's modulus 15% high and 31% (9 cases, and 4 with no value); index 31% high and 76% (10 cases, and 7 with no value); dielectric constant κ 4% low and 23% (13 cases, and 1 with no value). Over amorphous materials of all sorts, they were 1% high and 2% for 50 bond lengths, and 1% high and 13% for 53 coordination numbers. The index did no better than predicting no change. No formation energy or thermal conductivity was compared.", "properties": {"Young's modulus": {"bar": "missed, with an error in a change of 31%, against a bar of 22% and 143% for predicting no change", "least_change_taken_as_resolved": "37%"}, "dielectric constant κ": {"bar": "missed, with an error in a change of 23%, against a bar of 15% and 40% for predicting no change", "least_change_taken_as_resolved": "27%"}, "mean bond length": {"bar": "missed, with an error in a change of 2.7% among films, against a bar of 2% and 22% for predicting no change", "least_change_taken_as_resolved": "4%"}, "mean coordination number": {"bar": "missed, with an error in a change of 13% (15% among films), against a bar of 10% and 69% for predicting no change", "least_change_taken_as_resolved": "17%"}}, "failed": {"refractive index": "an error in a change of 76%, against a bar of 3.5% and 18% for predicting no change"}}, "atoms_in_the_cell": {"H": 22, "O": 8, "Si": 86}, "density_g_per_cm3": 2.153, "youngs_modulus_gpa": 94.643, "mean_coordination": 3.83, "mean_bond_length_angstrom": 2.277, "formation_energy_ev_per_atom": -0.1, "pressure_gpa": 1.497, "static_dielectric_constant": 10.872, "refractive_index": 3.7, "bulk_modulus_gpa": 60.681, "shear_modulus_gpa": 38.161, "electronic_dielectric_constant": 9.745, "hse06_gap_between_levels_at_gamma_ev": 1.811, "failures": [], "structure_from_the_learned_potential": {"cubic_cell_side_angstrom": 12.554, "positions_angstrom": {"H": [[5.819, 5.588, 1.044], [11.599, 3.425, 4.462], [11.911, 10.149, 1.979], [0.565, 0.743, 12.527], [10.033, 2.235, 3.307], [1.079, 6.232, 4.451], [1.807, 11.215, 12.327], [9.832, 9.958, 3.193], [10.02, 8.306, 11.115], [11.995, 2.583, 11.618], [8.6, 10.821, 1.597], [9.403, 10.674, 10.7], [10.78, 5.387, 3.74], [8.851, 8.442, 1.68], [0.972, 9.602, 11.072], [9.356, 0.14, 2.454], [12.476, 12.429, 1.574], [10.355, 1.455, 0.655], [2.569, 1.5, 0.088], [11.116, 10.585, 12.39], [3.716, 9.139, 4.578], [4.268, 3.629, 12.365]], "O": [[10.361, 8.976, 8.696], [11.839, 3.852, 1.151], [11.526, 6.424, 0.627], [1.35, 7.707, 0.56], [1.858, 3.715, 0.507], [1.03, 5.569, 2.063], [12.363, 7.725, 2.786], [1.03, 3.053, 2.963]], "Si": [[8.027, 0.568, 5.263], [12.272, 4.994, 9.152], [5.814, 4.22, 8.419], [10.388, 1.15, 8.518], [2.344, 8.991, 6.381], [3.122, 6.051, 10.918], [4.722, 11.888, 10.117], [7.891, 5.14, 7.625], [7.402, 0.768, 0.364], [3.077, 0.653, 9.154], [8.793, 4.68, 1.703], [10.701, 10.823, 6.09], [6.087, 2.401, 9.969], [7.428, 11.066, 8.253], [7.528, 3.435, 11.386], [4.51, 1.155, 7.385], [2.078, 2.408, 4.085], [7.225, 11.198, 1.172], [6.255, 0.433, 8.742], [9.293, 5.477, 3.876], [9.014, 5.925, 9.56], [1.014, 3.233, 8.418], [10.807, 4.936, 0.451], [9.382, 8.209, 9.769], [5.196, 6.024, 9.823], [9.128, 7.499, 5.061], [5.76, 3.236, 3.078], [2.268, 10.816, 2.813], [7.197, 5.687, 10.978], [0.298, 1.439, 11.251], [7.432, 8.158, 1.333], [9.759, 0.829, 3.704], [1.935, 11.351, 6.465], [4.596, 5.296, 3.865], [5.827, 10.713, 2.966], [5.779, 7.061, 5.034], [12.143, 1.91, 7.133], [1.743, 9.862, 9.822], [11.47, 9.047, 7.484], [7.298, 9.3, 9.858], [4.022, 9.665, 10.055], [1.623, 6.323, 9.059], [5.93, 10.413, 6.53], [8.761, 4.028, 5.696], [2.999, 7.462, 0.296], [1.788, 4.98, 7.082], [3.732, 0.852, 0.727], [6.61, 9.553, 12.195], [3.015, 11.161, 0.647], [2.137, 2.394, 10.244], [9.582, 0.89, 12.071], [0.477, 7.584, 4.313], [4.256, 9.392, 12.317], [7.261, 10.975, 4.72], [2.544, 8.675, 3.738], [1.054, 8.422, 8.214], [0.813, 4.006, 1.684], [4.065, 12.007, 3.772], [9.243, 9.759, 4.543], [10.574, 4.58, 10.663], [4.993, 3.198, 6.481], [4.699, 8.422, 6.653], [5.8, 8.363, 3.005], [0.855, 0.748, 5.478], [7.285, 2.94, 1.216], [9.159, 12.234, 7.181], [9.522, 2.517, 10.369], [5.45, 8.151, 8.869], [11.873, 12.466, 9.778], [11.067, 3.502, 5.843], [4.0, 1.613, 2.923], [0.277, 6.893, 1.477], [3.167, 4.15, 5.341], [11.645, 12.222, 4.468], [7.204, 6.024, 0.681], [0.024, 11.332, 2.567], [10.516, 11.428, 11.331], [3.882, 7.081, 2.468], [1.288, 11.793, 8.692], [6.894, 2.666, 5.111], [12.01, 5.376, 6.849], [7.436, 7.24, 6.678], [5.409, 0.904, 11.68], [4.168, 11.878, 6.084], [2.913, 3.909, 11.811], [11.294, 7.385, 5.915]]}}, "structure_relaxed_by_dft": {"cubic_cell_side_angstrom": 12.554, "positions_angstrom": {"H": [[5.837, 5.612, 1.052], [11.589, 3.432, 4.456], [11.978, 10.305, 1.824], [0.605, 0.587, 12.512], [10.106, 2.164, 3.239], [1.045, 6.517, 4.647], [1.769, 11.128, 12.319], [9.887, 9.924, 3.219], [9.946, 8.214, 11.244], [11.955, 2.468, 11.729], [8.657, 10.807, 1.543], [9.342, 10.67, 10.71], [10.776, 5.427, 3.747], [8.965, 8.424, 1.571], [0.895, 9.402, 10.786], [9.315, 0.049, 2.487], [0.199, 0.02, 1.78], [10.376, 1.337, 0.732], [2.509, 1.546, 0.127], [11.106, 10.555, 12.375], [4.34, 9.391, 4.524], [4.257, 3.665, 12.303]], "O": [[10.498, 9.003, 8.899], [11.863, 3.933, 1.142], [11.482, 6.523, 0.821], [1.322, 7.743, 0.655], [1.888, 3.869, 0.552], [0.973, 5.637, 2.224], [12.43, 7.916, 2.925], [1.029, 3.068, 2.944]], "Si": [[8.059, 0.607, 5.276], [12.281, 5.036, 9.178], [5.735, 4.189, 8.415], [10.342, 1.187, 8.562], [1.571, 9.156, 5.702], [3.054, 6.091, 10.893], [4.706, 11.887, 10.08], [7.882, 5.043, 7.671], [7.379, 0.758, 0.334], [3.043, 0.652, 9.14], [8.793, 4.662, 1.696], [10.698, 10.779, 6.135], [6.038, 2.372, 9.961], [7.447, 11.087, 8.26], [7.519, 3.4, 11.325], [4.469, 1.095, 7.334], [2.052, 2.412, 4.074], [7.271, 11.198, 1.158], [6.239, 0.427, 8.706], [9.281, 5.463, 3.861], [9.009, 5.935, 9.567], [0.968, 3.225, 8.452], [10.811, 5.033, 0.505], [9.41, 8.209, 9.849], [5.154, 5.998, 9.849], [8.976, 7.486, 4.974], [5.747, 3.204, 3.011], [2.376, 10.722, 2.816], [7.175, 5.653, 10.959], [0.289, 1.372, 11.296], [7.538, 8.152, 1.252], [9.778, 0.784, 3.691], [1.801, 11.427, 6.365], [4.526, 5.222, 3.766], [5.88, 10.696, 2.943], [5.85, 6.847, 4.851], [12.094, 1.925, 7.162], [1.737, 9.825, 9.627], [11.424, 8.974, 7.536], [7.325, 9.312, 9.876], [3.985, 9.674, 10.035], [1.627, 6.377, 8.94], [5.998, 10.425, 6.52], [8.736, 4.012, 5.689], [2.953, 7.505, 0.323], [1.73, 4.928, 7.064], [3.668, 0.849, 0.727], [6.621, 9.571, 12.183], [2.993, 11.147, 0.63], [2.095, 2.374, 10.272], [9.595, 0.867, 12.106], [0.131, 7.695, 4.559], [4.254, 9.41, 12.303], [7.296, 11.027, 4.707], [3.089, 8.811, 3.967], [1.148, 8.436, 7.918], [0.816, 4.094, 1.725], [4.104, 12.0, 3.764], [9.245, 9.761, 4.555], [10.597, 4.645, 10.707], [4.953, 3.16, 6.445], [5.381, 8.22, 6.704], [5.932, 8.337, 2.941], [0.794, 0.823, 5.464], [7.308, 2.921, 1.175], [9.18, 12.242, 7.202], [9.569, 2.549, 10.461], [5.432, 8.148, 9.017], [11.836, 12.463, 9.773], [11.029, 3.469, 5.829], [3.982, 1.6, 2.919], [0.261, 6.99, 1.645], [3.123, 4.142, 5.323], [11.648, 12.158, 4.489], [7.224, 6.014, 0.652], [0.142, 11.335, 2.613], [10.49, 11.396, 11.319], [3.934, 7.113, 2.472], [1.231, 11.818, 8.623], [6.871, 2.663, 5.077], [11.909, 5.331, 6.894], [7.404, 7.046, 6.583], [5.345, 0.871, 11.676], [4.114, 11.76, 6.082], [2.88, 3.951, 11.798], [10.989, 7.266, 6.058]]}}, "run_times": ["melt and quenches on learned NEPs in LAMMPS, and an anneal on PET-MAD-S 1.6, 6 runs (115 to 116 atoms): 4,417 to 4,646 s each on 4 vCPUs (AMD EPYC).", "r²SCAN+rVV10 relaxation in VASP, 6 runs (115 to 116 atoms): 727 to 3,616 s each on 16 vCPUs (AMD EPYC, Intel Xeon).", "r²SCAN response to a field in VASP, with no result: 142 s on 16 vCPUs (AMD EPYC).", "r²SCAN+rVV10 elastic constants in VASP, 6 runs (115 to 116 atoms): 1,644 to 3,489 s each on 16 vCPUs (AMD EPYC, Intel Xeon).", "HSE06 levels in VASP, 4 runs (115 to 116 atoms): 125 to 369 s each on 16 vCPUs (AMD EPYC, Intel Xeon).", "r²SCAN optical spectrum in VASP, 4 runs (115 to 116 atoms): 563 to 1,198 s each on 16 vCPUs (AMD EPYC, Intel Xeon).", "r²SCAN response to a field in VASP, 3 runs (115 to 116 atoms): 1,488 to 2,487 s each on 16 vCPUs (AMD EPYC).", "r²SCAN+rVV10 force constants in VASP, 3 runs (115 to 116 atoms): 938 to 1,251 s each on 16 vCPUs (AMD EPYC, Intel Xeon)."]}